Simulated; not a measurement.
{"formula": "Ba5Sb3O", "space_group": "I4/mcm", "property": "a calculation that gave no result", "of": {"calculation": "a fit to the energies of spin orders", "settings": {"transition": "Néel"}}, "method": {"name": "a fit to the energies of spin orders, for the crystal as relaxed in r²SCAN+rVV10", "program": "The DFT code for the ground state"}, "notes": ["The remaining notes are on the crystal's structure and ground state.", "r²SCAN+rVV10 can choose the wrong magnetic order, or give one to a crystal that really has none."], "caution": "The crystal's structure or ground state is in some doubt; see the notes after the results.", "structure": {"cell": {"a": 9.148, "c": 15.835}, "sites": [["Ba", "4c", 0, 0, 0], ["Ba", "16l", 0.1528, 0.6528, 0.1529], ["Sb", "4a", 0, 0, 0.25], ["Sb", "8h", 0.3648, 0.8648, 0], ["O", "4b", 0, 0.5, 0.25]], "relaxed_in": "r²SCAN+rVV10", "starting_structure": "a calculated one from the Open Quantum Materials Database"}, "ground_state": {"method": "r²SCAN+rVV10", "program": "dft", "energy_above_hull_meV_per_atom": 15, "magnetic_order": "antiferromagnetic"}, "notes_on_the_results": {"notes": ["The calculation in r²SCAN+rVV10 gave no ordering temperature. The couplings were to be fitted to the energies of collinear orders. 10 runs were made, in cells of up to 36 atoms, of which 2 are left out, for moments that changed their sizes or directions. The k-meshes have 16 to 32 points. That leaves too few to fix the couplings, so there are no values. Spins that turn over or change size with their order don't follow a Heisenberg model.", "The remaining notes are on the crystal's structure and ground state.", "The ground state's band edges weren't searched for again with spin–orbit coupling, so its gap with that may be too wide.", "In r²SCAN+rVV10, a gap as narrow as this crystal's is often half the real one, or less."]}, "run_times": {"this_calculation": ["r²SCAN+rVV10 single point, 11 runs (spin-polarised): from 11 s to 37 s (both of those: 18 atoms, 32 k-points) on 16 vCPUs, summing to 3.8 min."]}}